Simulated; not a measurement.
{"formula": "CaScPd2", "space_group": "P4/mmm", "property": "optical response and colour of a metal", "method": {"name": "r²SCAN", "program": "dft", "known_error": "In our tests on 21 metals, its reflectance near 633 nm missed the measured one by 4 percentage points in the median, but by 19 to 28 in copper, TiN and AuAl₂, and in an earlier test by 38 in VN."}, "notes": ["The spectrum is that of independent particles, without local fields or spin–orbit coupling. The free electrons' damping isn't calculated, but taken as 0.1 eV. The transitions between bands are smeared by 0.1 eV, and their lifetimes, which would smooth peaks and dips, are left out.", "A reflectance is a flat surface's at normal incidence, and the colour is that of its mirror reflection in daylight. They and ε are means over polarisations. The film is free-standing and has that mean ε, and the sunlight is AM1.5G. The sphere is far smaller than the wavelength, and a value for a range is a mean over photon energy.", "The lowest plasmon is taken as the first energy at which ε₁ rises through zero with an ε₂ under 2, or under 5 if that zero is sharp. The strongest peak of energy loss can lie far higher. Over 8 eV ε₁ often grazes zero, so the plasmon can be many eV wide, and another zero could have counted. Its energy hasn't been tested against measurement."], "values": {"unscreened_plasma_energy_of_free_electrons_eV": 5.59, "least_unscreened_plasma_energy_over_polarisations_eV": 5.54, "polarisation_of_plasmon_and_onset": "none, as they are those of the mean ε", "lowest_plasmon_eV": 10.27, "interband_onset_eV": null, "reflectance_percent": {"450 nm": 40, "550 nm": 50, "633 nm": 65, "650 nm": 68}, "permittivity_at_633_nm": {"ε1": -7.2, "ε2": 6.7}, "interband_ε2": {"0.5 eV": 41, "0.75 eV": 32, "1 eV": 31, "1.25 eV": 24, "1.5 eV": 12, "2 eV": 6.2, "3 eV": 5.1, "5 eV": 9.4}, "plasmonic_quality_−ε1/ε2_at_633_nm": 1.1, "colour_CIELAB": {"L*": 78, "a*": 7, "b*": 13, "C*": 14}, "sunlight_absorbed_by_an_opaque_piece_percent": 35, "daylight_through_a_10_nm_film_percent": 50, "width_of_hyperbolic_range_eV": 0.0, "absorption_of_a_small_sphere_in_water_um2_per_um3": {"400 to 700 nm": 37, "700 to 1350 nm": 4.8}, "mean_interband_ε2_from_800_to_2500_nm": 28}, "structure": {"cell": {"a": 3.358, "c": 7.001}, "sites": [["Ca", "1a", 0, 0, 0], ["Sc", "1b", 0, 0, 0.5], ["Pd", "2h", 0.5, 0.5, 0.2863]], "relaxed_in": "r²SCAN", "starting_structure": "a calculated one from the Alexandria database"}, "ground_state": {"method": "r²SCAN", "program": "dft", "energy_above_hull_meV_per_atom": 0, "magnetic_order": "none"}, "notes_on_the_results": {"notes": ["The free electrons' plasma energy is 5.59 eV (5.5 across c and 5.7 along c). The mean ε₁ first rises through zero at 3.15 eV, but with an ε₂ of 4.3 that is too damped to count as a plasmon. With such a loss a zero counts only if its width is under a fifth of its energy, and this one's width is 0.95 eV. The lowest zero that is sharp, or has little loss, is the plasmon at 10.27 eV.", "Up to 8 eV, the mean ε₂ of the transitions between bands has local peaks of 42 at 0.6 eV and 10 at 4.8 eV. It is already over 1 at 0.3 eV, the lowest energy that is looked at, so no onset is given. A clear window, in which it stays under 1 just above the plasmon, is looked for only where the plasmon lies under 5 eV.", "At 633 nm, by axis, ε is −8.5 + 5.9i across c and −4.7 + 8.3i along c. Depending on the polarisation, it reflects 71% across c and 55% along c, a contrast of 16 points.", "Between 0.5 and 5 eV, a small sphere of it in water absorbs with its most prominent peak at 3.04 eV, where its cross-section for each volume is 53 μm² per μm³ and ε is −0.77 + 4.4i for the polarisation that absorbs most. The sphere's plasmon needs ε₁ near −3.5 and a small ε₂.", "From 4.80 eV to 5.13 eV, ε₁ is negative for one polarisation and positive for another, and that is the widest of several such stretches. But to count as hyperbolic it has to be larger in size than ε₂ in both, and no such range is 0.05 eV wide. Within that stretch it comes nearest at 4.92 eV, where ε is −1.9 + 9.7i across c and 5.0 + 9.1i along c."]}, "run_times": {"this_property": ["r²SCAN single point with independent-particle optics (4 atoms, 726 k-points, 44 empty bands, k·p interpolation between the k-points): 3.3 min on 4 vCPUs (AMD EPYC)."]}}